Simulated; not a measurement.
{"material": "amorphous Ni₆₅Ta₃₀B₅", "nominal_atomic_percent": {"B": 5.0, "Ni": 65.0, "Ta": 30.0}, "how_its_cells_were_made": "The learned potential PET-MAD-S 1.6 cooled 6 melts of about 100 atoms (starting temperature 4300 to 4400 K) at 120 K/ps, with its pressure corrected to DFT's, to 45% of their starting temperature, and then to 300 K in a few ps. VASP, in r²SCAN at one k-point, without spin, then relaxed each glass's atoms and volume at 0 K. So fast a quench leaves more disorder than a real glass has, and the composition may really crystallise or unmix.", "cells": 6, "density": {"method": "The volume that VASP's r²SCAN gave after the learned potential's quench.", "known_error": "Against 31 measured amorphous metals it was 3% high on average, and its root-mean-square error in a change was 9%.", "g_per_cm3": 12.3}, "resistivity": {"method": "Calculated by the Kubo–Greenwood formula, in r²SCAN without spin, by our plane-wave PAW DFT code, at 500 eV on a shifted 3×3×3 mesh. The formula's delta function is broadened to a half-width of 0.1 eV at 1/e of its height. The cells' conductivities are averaged over the axes and then over the cells. The structure is VASP's relaxed one, with no thermal motion, so the temperature enters only by the Fermi function. Spin–orbit coupling, localisation beyond the cell, and a real sample's impurities, voids and surfaces are left out.", "known_error": "It narrowly missed our bar on 93 measured amorphous metals with under 40% of Mn, Fe and Co. It was about 10% low on average, and the root-mean-square error of the logarithm was 26% (32% among films), against 53% for one constant. By a split made afterwards, the 71 that are based on transition metals give 21% against 28%, with 83% of clearly different pairs in the right order, where our bar is 85%. All ten that measure over 300 µΩ cm came out at 0.4 to 0.7 of that. Only one of the 93 held nitrogen, and none was a boride or phosphide of an early transition metal.", "numerical_tests": "In tests on other cells, a 4×4×4 mesh moved seven resistivities by −2 to +7%. In PBEsol, 200 atoms moved three glasses' by about 1%, and raised a better conductor's by 19%. Our own sum on VASP's matrix elements agreed within 3% in three cells, in r²SCAN and PBEsol.", "cautions": ["Some of these results are doubtful; see the notes after them."], "at_300_k_microohm_cm": 163.0, "its_standard_error_over_the_cells": 1.0, "by_cell_microohm_cm": {"1": 166.0, "2": 162.0, "3": 159.0, "4": 161.0, "5": 161.0, "6": 167.0}, "at_other_broadenings_microohm_cm": {"0.05 eV": 164.0, "0.2 eV": 162.0, "0.4 eV": 158.0}, "notes_on_the_results": {"cautions": ["In cells 1 and 3, Bragg reflections are stronger than in most of our glasses, and such partial order can lower the resistivity.", "Among the checked alloys that were calculated at 100 to 200 µΩ cm, one constant did as well as this method (22%), so a small difference from another such alloy may not be real."]}}, "thermal_conductivity": {"method": "The electrons' part is from the same Kubo–Greenwood sums, in r²SCAN without spin, by our plane-wave PAW DFT code. The vibrations' part is by the harmonic theory of Allen and Feldman, in r²SCAN without spin, by our plane-wave PAW DFT code. That relaxed the atoms of cells 1 and 2 again, and found the force constants by perturbation theory, at 500 eV and Γ with the levels smeared by 0.2 eV. They were interpolated to 4×4×4 wavevectors, and the theory's delta function was given a standard deviation of 0.56 to 0.6 meV. The structure is frozen at every temperature. Anharmonicity and the long free paths of sound waves are left out.", "known_error": "It failed our check on 17 totals from laboratories, with a root-mean-square error of the logarithm of 44%, against 42% for a guess from one resistivity for all. Without one paper's three Fe–Sn films, whose values are indirect, those are 27 and 39%. By a split made afterwards, the seven non-magnetic ones, all bulk glasses of Zr or Pd, give 9 and 15%, but are too few to judge by. The electrons' part has the resistivity's error. In five non-magnetic glasses the vibrations' part was 0.4 to 0.8 of what the measured total leaves after the Wiedemann–Franz law. Only room temperature was compared.", "total_at_300_k_w_per_m_k": 5.05, "electrons_part_at_300_k_w_per_m_k": 4.45, "their_lorenz_number_v2_per_k2": 2.41e-08, "vibrations_part_at_300_k_w_per_m_k": 0.6, "total_by_temperature_w_per_m_k": {"100 K": 1.97, "150 K": 2.79, "200 K": 3.56, "250 K": 4.31, "300 K": 5.05, "400 K": 6.53, "500 K": 8.02, "600 K": 9.52}}, "thermopower": {"method": "The same Kubo–Greenwood sums, in r²SCAN without spin, by our plane-wave PAW DFT code.", "known_error": "It isn't converged in the mesh or the broadening, and halving or doubling that flipped its sign in about a third of 270 alloys. In three papers' nine glasses, eight of them based on Ca or Ga, its sign was right, and its root-mean-square error was 4 µV/K, against 6 for guessing zero. It didn't follow their changes with composition.", "at_300_k_microvolt_per_k": 3.1, "its_standard_error_over_the_cells": 1.0, "at_other_broadenings_microvolt_per_k": {"0.05 eV": 2.7, "0.2 eV": 1.8}}, "density_of_states": {"method": "Our sums over the same levels, in r²SCAN without spin, by our plane-wave PAW DFT code, each broadened by exp(−x²/s²) with s = 0.15 eV, and counting both spins.", "known_error": "It wasn't checked against measurements. A measured Sommerfeld coefficient is larger than the bare one, by the electrons' coupling to vibrations and spins.", "at_the_fermi_level_per_ev_and_atom": 0.74, "bare_sommerfeld_coefficient_mj_per_k2_and_mole_of_atoms": 1.7, "by_depth_below_the_fermi_level_per_ev_and_atom": {"0.5 eV": 0.95, "1 eV": 1.52, "1.5 eV": 1.94, "2 eV": 1.89, "2.5 eV": 1.92, "3 eV": 1.95, "3.5 eV": 1.66, "4 eV": 1.12, "4.5 eV": 0.87, "5 eV": 0.64, "5.5 eV": 0.39, "6 eV": 0.27, "6.5 eV": 0.19, "7 eV": 0.14, "7.5 eV": 0.12, "8 eV": 0.08}}, "thermodynamics": {"method": "Our harmonic sums over the modes of cells 1 and 2, in r²SCAN without spin, by our plane-wave PAW DFT code, at constant volume and with no part for electrons or spins.", "known_error": "They weren't checked against measurements. They leave out anharmonicity, expansion, the glass transition and the configurational entropy.", "heat_capacity_j_per_g_k": {"100 K": 0.157, "150 K": 0.202, "200 K": 0.226, "250 K": 0.239, "300 K": 0.247, "400 K": 0.255, "500 K": 0.26, "600 K": 0.262}, "vibrational_entropy_at_300_k_j_per_k_and_mole_of_atoms": 32.0, "zero_point_energy_mev_per_atom": 35.4}, "run_times": ["r²SCAN ground state and Kubo–Greenwood sums in our DFT code, 6 runs (97 to 103 atoms): 263 to 313 s each on 16 vCPUs (AMD EPYC).", "r²SCAN relaxation, perturbation theory and Allen–Feldman sums in our DFT code, 2 runs (97 to 103 atoms): 792 to 843 s each on 16 vCPUs (AMD EPYC)."]}